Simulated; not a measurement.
{"formula": "PuO(CO3)", "space_group": "P6_3/mmc", "property": "relaxed structure and formation energy", "method": {"name": "r²SCAN", "program": "dft", "known_error": "On compounds of Pa to Cm in our tests, with or without rVV10, it missed over 50 measured formation enthalpies by 0.07 to 0.08 eV per atom and 147 volumes by 2.2% on average."}, "notes": ["A learned potential took the relaxation's first steps, and DFT finished it. No distortion of lower symmetry was looked for, except any that an order of spins or orbitals brings, so the crystal may be unstable against one.", "The values with spin–orbit coupling rest on a further run, with no atom moved and the spins started along c. All the others leave it out. With Pa to Cm we haven't tested the coupling's effect on the formation energy against measurement, and it can differ much between functionals and between programs.", "The hull is built from a list of measured and predicted phases of these elements, in the same method. Most of those were relaxed by a learned potential and then loosely by DFT, which in a few left the potential's cell as it was.", "In our tests the cohesive energies of Th to Cm missed by up to 1 eV per atom.", "The density takes Pu's mass number as 244.", "A label such as O1 counts that element's sites, in the structure's order.", "Our list of phases has no other structure of this formula, so none was compared.", "A partly filled 5f shell has several states in r²SCAN, and a calculation can end in one that is up to 0.1 eV per atom above the lowest, with another gap and another ranking of the magnetic orders.", "The moments on plutonium are the spins alone, without the orbital moment, which opposes the spin and is usually as large or larger. The real moments on plutonium, and their order, may be quite different, or they may vanish.", "Plutonium has no stable isotope, so this crystal is radioactive.", "Its gap is called direct or indirect in the zone of the magnetic cell, which is twice as large as the crystal's primitive cell and folds its bands. r²SCAN puts the filled 5f levels of plutonium too high and the empty ones too low, so the real gap may be much wider than r²SCAN's, as it was by 1.5 to 2 eV in our tests of three dioxides.", "With spin–orbit coupling a gap in r²SCAN is usually too narrow, so it needn't be nearer the real one than the gap without.", "r²SCAN can choose the wrong magnetic order, or give one to a crystal that really has none."], "values": {"formation_energy_eV_per_atom": -2.43, "energy_above_hull_meV_per_atom": 42, "cohesive_energy_eV_per_atom": 6.13, "band_gap_eV": 1.16, "gap_is_direct": true, "least_direct_gap_eV": 1.16, "density_g_per_cm3": 5.95, "volume_Å3_per_atom": 14.89, "magnetic_order": "antiferromagnetic", "kind_of_order_is_decided_in_this_method": true, "net_moment_μB_per_formula_unit": 0.0, "formation_energy_with_spin_orbit_eV_per_atom": -2.444, "band_gap_with_spin_orbit_eV": 1.04, "dimensions_of_bonding": 3, "is_polar": false, "nearest_neighbours_Å": {"C–O": 1.28, "Pu–O": 2.06}, "neighbours": {"Pu": "8 O (2 at 2.06 and 6 at 2.50 Å, the nearest two 180° apart) [PuO₈ hexagonal bipyramid]", "C": "3 O at 1.28 Å", "O1": "2 Pu at 2.06 Å (180° apart)", "O2": "1 C at 1.28 Å and 2 Pu at 2.50 Å"}, "lowest_mixture_of_other_formulas": [{"formula": "CO2", "space_group": "Pa-3", "share_of_atoms": 0.5, "formation_energy_eV_per_atom": -1.365, "structure_is_from": "the Materials Project"}, {"formula": "PuO2", "space_group": "Fm-3m", "share_of_atoms": 0.5, "formation_energy_eV_per_atom": -3.581, "structure_is_from": "the Materials Project"}], "energy_above_that_mixture_meV_per_atom": 42}, "structure": {"cell": {"a": 4.999, "c": 8.258}, "sites": [["Pu", "2b", 0, 0, 0.25], ["C", "2c", "1/3", "2/3", 0.25], ["O", "2a", 0, 0, 0], ["O", "6h", 0.4812, 0.9624, 0.25]], "relaxed_in": "r²SCAN", "before_relaxation": {"source": "a calculated one from the Alexandria database", "space_group": "P6_3/mmc", "cell": {"a": 5.044, "c": 8.22}, "sites": [["Pu", "2b", 0, 0, 0.25], ["C", "2c", "1/3", "2/3", 0.25], ["O", "2a", 0, 0, 0], ["O", "6h", 0.4813, 0.9626, 0.25]]}}, "notes_on_the_results": {"notes": ["Through its 8 O, Pu shares edges with 3 C, and corners with 8 Pu. Through its 3 O, C shares edges with 3 Pu.", "The formation energy is relative to distorted δ-Pu (not its usual form, antiferromagnetic in r²SCAN, unlike the real metal), graphite and O₂ molecules.", "In its magnetic order, a distortion strains the crystal by up to 0.7% and shifts atoms by up to 0.02 Å, which is averaged out in the structure that is given. Before that averaging, Pu has 8 O (2 at 2.06 and 6 at 2.49 to 2.52 Å)."]}, "run_times": {"relaxation_and_ground_state": ["The learned potential PET-OMat, first guess at the structure, which DFT may not use (12 atoms): 10 s on 4 vCPUs (AMD EPYC).", "r²SCAN single point, 5 runs (12 atoms, spin-polarised): from 18 s (75 k-points) to 61 s (196 k-points, light settings) on 4 vCPUs (Intel Xeon), summing to 3.6 min.", "r²SCAN single point, 11 runs (spin-polarised): from 13 s (24 atoms, 98 k-points, light settings) to 96 s (24 atoms, 120 k-points) on 16 vCPUs, summing to 6.9 min.", "r²SCAN relaxation, 4 runs (spin-polarised): from 24 s (12 atoms, 144 k-points, 4 steps) to 1.9 min (24 atoms, 120 k-points, 4 steps) on 16 vCPUs (Intel Xeon), summing to 4.0 min.", "r²SCAN single point with band energies, 3 runs (24 atoms, spin-polarised): from 21 s (16 k-points, bands at 13 k-points) to 25 s (120 k-points, bands at 56 k-points) on 16 vCPUs, summing to 69 s.", "r²SCAN+SOC single point with band energies, 2 runs (24 atoms, 16 k-points): 4.0 min (bands at 13 k-points) and 16 min (with a search for the band edges over many further k-points) on 16 vCPUs (Intel Xeon).", "Together these used 8.8 vCPU-hours."]}}